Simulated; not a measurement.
{"formula": "Bi2CoTiO6", "space_group": "R3", "property": "surface energy and band edges", "of": {"face": "(1 0 -1 4)", "terminations": ["O, with 2 O at 1.07 Å beneath it as cut", "O, with 2 O at 0.36 Å beneath it as cut"]}, "method": {"name": "r²SCAN+U (U = 2.3 eV on Co and 1.4 eV on Ti) on a slab, with HSE06 for the band edges that are marked so", "program": "dft", "known_error": "We haven't tested such a face's values against measurement."}, "notes": ["The slab was started in the crystal's magnetic order, and no other was tried at the face.", "The moments are sizes, for each element's outermost atoms, however deep those lie. Each is within a sphere whose radius is about 0.4 of its atom's shortest bond, so a change in that bond at the face changes the value by that alone.", "The cut parts a slightly buckled plane of atoms, and a face that ends in the whole plane can have very different values.", "The cut breaks 8.9 Bi–O (2.24 to 2.55 Å), 6.7 Co–O (2.04 to 2.22 Å) and 2.2 Ti–O (2.09 Å) bonds per nm², for the two new faces together.", "The slab's two sides differ, so its energy and stress are their means, and any pair of numbers is in the order of the terminations.", "The slab is bare and stoichiometric. A learned potential (PET-OMat) chose its cut and starting positions, from which r²SCAN+U relaxed it, with its middle held. A reconstruction may have been missed.", "The remaining notes are on the crystal's structure and ground state.", "In our tests on oxides, the gap in r²SCAN with a U missed measured ones by 0.5 eV on average, and was about as often too wide as too narrow.", "With spin–orbit coupling a gap in r²SCAN+U is usually too narrow, so it needn't be nearer the real one than the gap without.", "r²SCAN+U can choose the wrong magnetic order, or give one to a crystal that really has none."], "caution": "Some of these results are doubtful; see the notes after them.", "structure": {"cell": {"a": 5.615, "c": 13.967}, "sites": [["Bi", "3a", 0, 0, 0], ["Bi", "3a", 0, 0, 0.4952], ["Co", "3a", 0, 0, 0.7211], ["Ti", "3a", 0, 0, 0.2188], ["O", "9b", 0.1006, 0.7342, 0.7835], ["O", "9b", 0.1029, 0.337, 0.2808]], "relaxed_in": "r²SCAN+U (U = 2.3 eV on Co and 1.4 eV on Ti)", "starting_structure": "a calculated one from the Alexandria database", "slab": {"atoms": 120, "thickness_A": 17.0, "surface_cell": {"a": 5.61, "b": 15.96, "gamma": 90.0}}}, "values": {"mean_surface_energy_J_per_m2": 0.88, "ionisation_energy_eV": null, "electron_affinity_eV": null, "mean_tensile_surface_stress_averaged_over_directions_N_per_m": 0.2, "outer_atoms_move_out_from_slab_middle_A": [{"O": -0.36}, {"O": -0.07}], "moment_within_spheres_of_topmost_atoms_μB": [{"Co": 2.46}, {"Co": 2.48}], "their_moment_within_spheres_in_the_crystal_μB": [{"Co": 2.58}, {"Co": 2.58}]}, "ground_state": {"method": "r²SCAN+U", "program": "dft", "energy_above_hull_meV_per_atom": 22, "magnetic_order": "antiferromagnetic"}, "notes_on_the_results": {"notes": ["Those differ slightly, which adds to the error of any difference between the runs, and can by itself fail a check.", "Once relaxed, the slab seems to have an electric field inside, which tilts its levels from one face to the other. So its levels are unreliable, and aren't given as values.", "In the slab's middle, the orbitals that have a U started from the crystal's own filling. Near its faces they went on from a thinner slab's, which had started from that too. The free atoms were slightly shaken. Some or all of the outer Co ions ended in another filling than the crystal's. The outer ions' other fillings weren't searched, and one may lie lower.", "The values leave out spin–orbit coupling, which takes the crystal's gap from 2.77 to 2.45 eV, and can move both band edges."]}, "run_times": {"this_property": ["The learned potential PET-OMat, first guess at the structure, which DFT may not use (20 atoms): 14 s on 4 vCPUs (Intel Xeon).", "The learned potential PET-OMat, screening and relaxations of candidate slabs, 5 runs: from 65 s (at most 96 atoms, 1 face) to 5.7 min (at most 200 atoms, 6 faces) on 16 vCPUs, summing to 12 min.", "r²SCAN+U single point, with its SCF unconverged, 3 runs (100 atoms, spin-polarised, cell with vacuum): from 58 min (8 k-points) to 2.8 h (12 k-points) on 16 vCPUs (Intel Xeon), summing to 5.8 h.", "r²SCAN+U single point (100 atoms, 8 k-points, spin-polarised, cell with vacuum): 2.2 h on 32 vCPUs (Intel Xeon).", "r²SCAN+U single point, 2 runs (20 atoms, spin-polarised): 78 s (48 k-points) and 87 s (56 k-points) on 4 vCPUs (Intel Xeon).", "r²SCAN+U single point, 12 runs (spin-polarised): from 32 s (20 atoms, 72 k-points) to 17 min (120 atoms, 8 k-points, cell with vacuum) on 16 vCPUs (Intel Xeon), summing to 93 min.", "r²SCAN+U single point, 2 runs (120 atoms, 40 k-points, spin-polarised, cell with vacuum): 32 min each on 32 vCPUs (Intel Xeon).", "r²SCAN+U single point, out of memory, 2 runs (100 atoms, spin-polarised, cell with vacuum): 8 s (12 k-points) and 24 s (50 k-points) on 32 vCPUs (Intel Xeon).", "r²SCAN+U relaxation in a fixed cell, 3 runs (spin-polarised): from 49 s (20 atoms, 72 k-points, 6 steps) to 12 min (120 atoms, 6 k-points, cell with vacuum, 8 steps) on 16 vCPUs (Intel Xeon), summing to 17 min.", "r²SCAN+U single point with band energies (120 atoms, 8 k-points, bands at 22 k-points, spin-polarised, cell with vacuum): 12 min on 16 vCPUs (Intel Xeon).", "r²SCAN+U single point with band energies (20 atoms, 32 k-points, bands at 1 k-point, spin-polarised): 34 s on 4 vCPUs (Intel Xeon).", "HSE06 single point with band energies (20 atoms, 32 k-points, bands at 2 k-points, spin-polarised): 2.2 min on 16 vCPUs (AMD EPYC).", "HSE06 single point (80 atoms, 3 k-points, spin-polarised, cell with vacuum): 2.4 h on 32 vCPUs (Intel Xeon).", "Together these used 311 vCPU-hours.", "These runs were for 6 cuts of its faces together."]}}